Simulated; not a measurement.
{"material": "amorphous SiO₂/largely crystalline HfO₂ with an oxide layer of 50% Ga and 50% Tc", "family": "dipole layers between amorphous silica and largely crystalline hafnia", "design": {"dopant": "Ga", "codopant": "Tc", "share": 50}, "added_cations_1e14_per_cm2": {"Ga": 3.63, "Tc": 3.63}, "method": "Learned potentials made this structure. NEP89 quenched the two films, and PET-MAD relaxed them, and then, with every mass set to 25 u, melted the middle of the stack at 5000 K, held it at 3200 K for 4.5 ps, cooled it to 1400 K in 9 ps and then to 100 K, and relaxed it. r²SCAN at 500 eV (PAW, Γ point, dipole correction) then relaxed it for up to 12 steps, towards 0.12 eV/Å. Atoms tagged 0 stayed where the potentials put them, and those tagged 2 moved as one body. The undoped stacks' and crystalline oxides' values were calculated beforehand in the DFT code, with the same PAW files. A threshold shift is the vacuum step of a blank, which is the same stack with a layer of HfO₂, less this stack's. In trials with Tc alone, no chain of bonds joined the silica to the hafnia in 8 of 11 cells. The shift of such a cell is that of two separate faces with the oxide between them, and not of a bonded gate stack.", "check_against_measurements": "This method missed its check: for six elements, differences between mean shifts were 0.32 V off, where 0.25 was allowed and predicting no change gives 0.44. That supports a large change's direction, and not its size. The other quantities are unchecked. No measured shift was compared for Ga. No measured shift was compared for Tc.", "limits": "There is no silicon channel, gate metal or fixed charge, and the layer was put at the interface by hand. The potentials have no explicit long-range electrostatics. PET-MAD's energies favour large dipoles more than r²SCAN's do, so it probably exaggerates differences between layers. The slab's free faces can set its gap. The melt's height is fixed by an assumed volume for each oxide, which the added thickness mostly repeats.", "note": "This is one small glass. Its step scatters from glass to glass by 0.6 to 1.2 V, depending on the layer, so only the mean of many is a prediction. A state's shares are as the DFT code divides it among the atoms, and another division would give other shares.", "zero_of_the_shifts": "The blank only adds HfO₂ to HfO₂, which should shift nothing, yet its vacuum step lies 0.26 ± 0.05 V from that of the stack with no layer, for an unknown cause. So the zero of these shifts is unsure by about that much, and those from the blank were mostly more negative than the measured ones. This layer's mean shift is negative from the blank and positive from the stack with no layer, so the calculation doesn't show which way it moves a threshold.", "threshold_shift_of_all_cells_V": {"mean": -0.066, "standard_error": 0.079, "cells": 108, "mean_from_the_stack_with_no_layer": 0.228}, "r2SCAN": {"vacuum_step_hafnia_less_silica_eV": -2.561, "slab_gap_eV": 0.743, "highest_filled_state_shares": {"O": 0.96, "Si": 0.03, "Hf": 0.0, "Tc": 0.0, "Ga": 0.01}, "lowest_empty_state_shares": {"O": 0.45, "Si": 0.0, "Hf": 0.03, "Tc": 0.52, "Ga": 0.0}, "threshold_shift_V": 0.886, "largest_force_left_eV_per_angstrom": 0.092, "dopants": {"Ga": {"effective_coordination_number": 4.27, "oxygen_bond_angstrom": 1.9, "share_of_its_oxygens_on_Si": 0.12, "share_of_its_oxygens_on_Hf": 0.81}, "Tc": {"effective_coordination_number": 3.94, "oxygen_bond_angstrom": 1.739, "share_of_its_oxygens_on_Si": 0.06, "share_of_its_oxygens_on_Hf": 0.5}}, "Si_O_Si_bridges": 46, "oxygens_on_one_Si": 4, "O_O_bonds": 0}, "structure_from_the_learned_potentials": {"cell_angstrom": [10.5, 10.5, 31.0], "elements": "O O O Si O O O Si Si Si O O O O Si O O O O O O O O O O Si Si O O O Si Si O Si O O Si O O O Si Si Si O Si O O Si O O O O O O O O Si O Si O O Si Si O Si O Si Si O Si O O O Hf O O Hf O O Hf O O O Hf O O Hf Hf Hf O O Hf Hf O O O Hf Hf O O O O O O O Hf O Hf Hf Hf O O O O O O O Hf O O Hf O O Hf O Hf O O O Hf Hf O Hf O O O O O O O O Hf Hf O O Tc O Tc Ga O O Ga O Ga O O O O O O O O O O O O Tc O Tc O Ga O", "tags": "1001110110101101100000101001101011100010000010100111001000101100001101112212211111121222211122112122221221111212122211112211211111112121122221211111111111111111111111111111", "positions_angstrom": [[2.269, 7.46, 13.962], [8.244, 7.063, 5.366], [1.873, 1.411, 7.186], [5.703, 2.494, 13.636], [3.892, 6.628, 12.194], [2.402, 6.119, 10.282], [1.326, 9.439, 7.455], [6.559, 6.493, 10.83], [9.817, 2.417, 9.858], [7.905, 9.722, 8.662], [6.935, 2.665, 12.601], [9.821, 8.393, 6.644], [6.781, 8.035, 11.37], [2.498, 0.469, 12.125], [4.308, 3.884, 6.575], [2.162, 9.866, 9.758], [5.984, 2.558, 10.139], [9.495, 9.501, 8.991], [7.973, 9.884, 5.451], [5.726, 4.216, 5.851], [7.394, 2.097, 5.719], [3.8, 10.243, 7.68], [6.9, 0.317, 11.831], [7.485, 3.846, 7.768], [7.604, 5.932, 9.702], [7.238, 3.66, 6.155], [0.405, 1.994, 6.935], [0.504, 1.471, 10.633], [6.465, 5.62, 12.195], [1.698, 5.361, 7.922], [3.81, 7.514, 13.557], [2.68, 9.256, 8.302], [4.024, 4.152, 10.758], [3.968, 10.473, 12.55], [8.476, 1.797, 10.503], [7.784, 0.582, 7.781], [1.443, 4.853, 6.391], [3.001, 4.612, 5.88], [5.331, 4.031, 14.004], [8.394, 4.509, 5.376], [8.338, 4.94, 8.626], [3.43, 1.327, 7.575], [1.965, 6.646, 8.861], [0.536, 7.417, 8.918], [6.24, 9.54, 11.089], [4.382, 4.26, 8.179], [9.371, 4.036, 9.653], [0.031, 8.687, 8.047], [7.431, 8.528, 7.623], [4.15, 9.16, 13.534], [4.642, 1.388, 13.084], [5.03, 6.707, 14.342], [0.649, 3.451, 6.298], [0.347, 5.81, 5.588], [6.648, 9.833, 9.585], [4.195, 2.248, 6.488], [9.213, 5.822, 5.903], [9.158, 5.789, 7.53], [6.078, 5.527, 13.803], [9.852, 1.128, 6.055], [4.663, 9.83, 11.213], [1.347, 0.053, 11.031], [8.248, 0.815, 6.227], [3.086, 7.684, 8.242], [8.273, 8.459, 6.208], [10.147, 2.132, 8.33], [3.873, 5.788, 10.844], [4.595, 3.234, 9.527], [3.798, 1.894, 9.047], [7.036, 1.842, 11.2], [1.813, 9.685, 18.414], [5.142, 6.394, 10.03], [9.16, 1.096, 23.358], [5.237, 9.932, 24.059], [0.177, 0.795, 19.457], [3.963, 2.79, 25.256], [5.436, 6.253, 23.746], [2.976, 1.386, 19.379], [9.47, 8.018, 22.908], [5.687, 4.635, 20.941], [2.177, 6.369, 22.23], [7.624, 5.221, 20.787], [9.493, 8.555, 15.931], [2.856, 7.816, 25.002], [8.843, 0.207, 14.22], [1.068, 4.466, 23.563], [5.33, 2.72, 23.716], [7.79, 1.053, 24.894], [0.399, 6.462, 23.546], [4.472, 7.781, 19.547], [1.089, 4.503, 20.247], [1.351, 2.424, 19.87], [2.616, 4.469, 24.865], [3.417, 9.77, 25.451], [8.894, 3.856, 23.054], [7.259, 7.006, 22.694], [10.498, 2.664, 23.823], [3.772, 0.986, 21.07], [6.036, 8.201, 24.548], [6.885, 6.04, 25.243], [3.822, 4.373, 23.22], [6.351, 4.438, 23.339], [5.592, 0.642, 20.087], [8.75, 9.574, 24.856], [1.162, 8.411, 24.093], [9.095, 6.592, 15.284], [9.382, 5.794, 19.178], [8.501, 8.795, 17.652], [9.496, 4.125, 20.904], [8.011, 7.675, 24.417], [2.438, 5.976, 17.975], [9.159, 2.723, 25.376], [10.274, 5.499, 16.429], [1.485, 2.799, 25.428], [1.587, 6.224, 25.307], [1.14, 0.807, 23.888], [7.416, 7.706, 19.494], [8.544, 7.174, 21.194], [8.137, 2.336, 20.332], [5.04, 6.34, 21.714], [10.248, 9.903, 23.294], [3.89, 7.843, 23.344], [0.154, 9.746, 21.386], [7.081, 1.078, 21.34], [6.174, 0.11, 25.634], [9.036, 1.515, 18.644], [7.625, 9.656, 21.273], [2.494, 4.247, 15.241], [5.003, 0.688, 17.383], [3.429, 7.823, 21.366], [6.046, 9.135, 20.015], [2.642, 9.744, 21.004], [7.922, 4.366, 24.741], [2.615, 2.629, 21.541], [6.453, 0.992, 23.329], [4.466, 3.666, 17.061], [5.852, 5.306, 18.895], [6.684, 2.805, 25.224], [9.315, 6.099, 24.753], [3.84, 0.994, 23.38], [4.041, 6.081, 25.265], [0.637, 5.129, 18.152], [2.716, 1.189, 25.027], [5.506, 2.626, 21.608], [9.903, 8.599, 19.132], [10.106, 0.083, 15.307], [7.83, 6.966, 17.05], [2.943, 3.205, 16.47], [7.566, 5.988, 18.597], [0.222, 1.648, 15.438], [1.69, 3.285, 17.818], [2.5, 4.587, 21.624], [7.455, 5.632, 14.618], [0.789, 8.262, 13.224], [9.954, 3.273, 18.844], [0.081, 2.591, 21.629], [7.502, 2.11, 17.289], [3.068, 1.658, 15.815], [0.913, 9.728, 14.565], [9.946, 7.154, 13.639], [7.027, 9.806, 16.15], [1.637, 7.633, 20.118], [9.978, 5.916, 21.77], [7.426, 10.308, 18.608], [6.133, 1.721, 15.054], [5.04, 9.399, 21.811], [6.452, 0.87, 16.596], [9.516, 0.161, 17.12], [0.995, 9.234, 19.792], [3.782, 4.735, 20.201], [4.039, 5.991, 18.799], [0.524, 9.368, 11.771]]}, "structure_after_r2SCAN": {"cell_angstrom": [10.5, 10.5, 31.0], "elements": "O O O Si O O O Si Si Si O O O O Si O O O O O O O O O O Si Si O O O Si Si O Si O O Si O O O Si Si Si O Si O O Si O O O O O O O O Si O Si O O Si Si O Si O Si Si O Si O O O Hf O O Hf O O Hf O O O Hf O O Hf Hf Hf O O Hf Hf O O O Hf Hf O O O O O O O Hf O Hf Hf Hf O O O O O O O Hf O O Hf O O Hf O Hf O O O Hf Hf O Hf O O O O O O O O Hf Hf O O Tc O Tc Ga O O Ga O Ga O O O O O O O O O O O O Tc O Tc O Ga O", "tags": "1001110110101101100000101001101011100010000010100111001000101100001101112212211111121222211122112122221221111212122211112211211111112121122221211111111111111111111111111111", "positions_angstrom": [[2.107, 7.637, 13.892], [8.244, 7.063, 5.366], [1.873, 1.411, 7.186], [5.622, 2.634, 13.596], [3.78, 6.666, 12.195], [2.372, 6.088, 10.275], [1.326, 9.439, 7.455], [6.53, 6.54, 10.816], [9.819, 2.465, 9.845], [7.905, 9.722, 8.662], [6.875, 2.754, 12.59], [9.821, 8.393, 6.644], [6.759, 8.082, 11.362], [2.492, 0.567, 12.079], [4.308, 3.884, 6.575], [2.155, 9.89, 9.758], [5.976, 2.574, 10.136], [9.495, 9.501, 8.991], [7.973, 9.884, 5.451], [5.726, 4.216, 5.851], [7.394, 2.097, 5.719], [3.8, 10.243, 7.68], [6.911, 0.374, 11.84], [7.485, 3.846, 7.768], [7.57, 5.92, 9.713], [7.238, 3.66, 6.155], [0.405, 1.994, 6.935], [0.525, 1.571, 10.615], [6.391, 5.715, 12.213], [1.698, 5.361, 7.922], [3.66, 7.615, 13.514], [2.68, 9.256, 8.302], [4.036, 4.17, 10.764], [3.942, 10.555, 12.525], [8.484, 1.871, 10.535], [7.784, 0.582, 7.781], [1.443, 4.853, 6.391], [3.001, 4.612, 5.88], [5.197, 4.163, 13.946], [8.394, 4.509, 5.376], [8.338, 4.94, 8.626], [3.43, 1.327, 7.575], [1.965, 6.646, 8.861], [0.536, 7.417, 8.918], [6.247, 9.601, 11.092], [4.382, 4.26, 8.179], [9.388, 4.075, 9.641], [0.031, 8.687, 8.047], [7.431, 8.528, 7.623], [4.058, 9.241, 13.504], [4.612, 1.454, 13.117], [4.855, 6.817, 14.341], [0.649, 3.451, 6.298], [0.347, 5.81, 5.588], [6.655, 9.869, 9.588], [4.195, 2.248, 6.488], [9.213, 5.822, 5.903], [9.158, 5.789, 7.53], [5.926, 5.668, 13.795], [9.852, 1.128, 6.055], [4.674, 9.916, 11.213], [1.338, 0.148, 10.989], [8.248, 0.815, 6.227], [3.086, 7.684, 8.242], [8.273, 8.459, 6.208], [10.147, 2.132, 8.33], [3.842, 5.804, 10.852], [4.587, 3.242, 9.521], [3.798, 1.894, 9.047], [7.034, 1.899, 11.206], [1.383, 10.377, 18.355], [5.097, 6.45, 10.049], [8.737, 1.848, 23.335], [4.813, 10.685, 24.036], [-0.169, 1.504, 19.437], [3.539, 3.542, 25.234], [5.012, 7.005, 23.723], [2.608, 2.101, 19.349], [9.045, 8.766, 22.896], [5.261, 5.389, 20.923], [1.762, 7.118, 22.214], [7.218, 5.92, 20.709], [9.216, 9.104, 16.014], [2.432, 8.568, 24.98], [8.759, 0.72, 14.142], [0.645, 5.218, 23.541], [4.906, 3.472, 23.693], [7.366, 1.805, 24.872], [-0.025, 7.214, 23.523], [4.066, 8.528, 19.532], [0.684, 5.23, 20.243], [0.994, 3.146, 19.83], [2.192, 5.221, 24.843], [2.993, 10.523, 25.429], [8.459, 4.586, 23.022], [6.853, 7.728, 22.668], [10.074, 3.416, 23.8], [3.389, 1.713, 21.041], [5.612, 8.954, 24.525], [6.461, 6.793, 25.221], [3.399, 5.125, 23.198], [5.927, 5.191, 23.316], [5.209, 1.371, 20.092], [8.326, 10.326, 24.834], [0.738, 9.163, 24.071], [8.739, 7.05, 15.31], [9.027, 6.542, 19.173], [8.033, 9.407, 17.609], [9.101, 4.84, 20.881], [7.588, 8.427, 24.395], [2.057, 6.755, 17.963], [8.735, 3.475, 25.353], [9.951, 6.039, 16.438], [1.062, 3.551, 25.406], [1.163, 6.977, 25.284], [0.716, 1.559, 23.865], [7.01, 8.406, 19.472], [8.15, 7.915, 21.183], [7.804, 3.014, 20.272], [4.637, 7.104, 21.692], [9.824, 10.655, 23.272], [3.466, 8.595, 23.322], [-0.268, 10.448, 21.376], [6.704, 1.839, 21.326], [5.75, 0.862, 25.611], [8.708, 2.236, 18.563], [7.217, 10.405, 21.25], [2.094, 4.918, 15.174], [4.585, 1.317, 17.337], [3.016, 8.576, 21.343], [5.64, 9.862, 20.009], [2.217, 10.491, 20.96], [7.499, 5.119, 24.719], [2.236, 3.366, 21.502], [6.03, 1.744, 23.307], [4.118, 4.551, 16.989], [5.441, 6.044, 18.894], [6.26, 3.558, 25.202], [8.891, 6.851, 24.731], [3.416, 1.746, 23.358], [3.618, 6.833, 25.242], [0.3, 5.855, 18.17], [2.292, 1.942, 25.004], [5.127, 3.377, 21.579], [9.475, 9.367, 19.151], [9.899, 0.419, 15.321], [7.467, 7.531, 17.026], [2.636, 3.952, 16.425], [7.183, 6.65, 18.629], [0.145, 1.896, 15.665], [1.41, 4.039, 17.813], [2.091, 5.334, 21.607], [7.264, 5.856, 14.669], [0.64, 8.512, 13.252], [9.614, 3.975, 18.777], [-0.308, 3.33, 21.616], [6.977, 2.728, 17.444], [2.862, 2.396, 15.83], [0.679, 10.009, 14.58], [9.682, 7.584, 13.727], [6.5, 10.164, 16.297], [1.223, 8.377, 20.091], [9.542, 6.636, 21.77], [6.937, 10.952, 18.572], [6.061, 2.02, 15.096], [4.605, 10.136, 21.792], [6.128, 1.332, 16.747], [8.938, 0.778, 17.071], [0.565, 9.958, 19.756], [3.37, 5.501, 20.186], [3.663, 6.738, 18.759], [0.454, 9.53, 11.755]]}, "run_times": ["melt and quench of 2 cells with the learned potential PET-MAD, 64 runs (172 atoms): 3,094 to 6,171 s each on 4 vCPUs (AMD EPYC, Intel Xeon).", "r²SCAN relaxation, 128 runs (172 atoms): 133 to 1,219 s each on 16 vCPUs (AMD EPYC, Intel Xeon).", "HSE06 single point, 4 runs (172 atoms): 680 to 1,584 s each on 16 vCPUs (AMD EPYC, Intel Xeon)."]}